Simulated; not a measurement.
{"title": "Selective deposition: binding and first reactions of MoO₂(acac)₂ [bis(acetylacetonato)dioxomolybdenum] on bare Cu(111)", "notation": "A star marks what is bound to the surface. acac is acetylacetonato.", "series": [{"series": "Selective deposition: MoO₂(acac)₂ [bis(acetylacetonato)dioxomolybdenum] on each surface", "what_changes": "the surface"}, {"series": "Selective deposition: each precursor on bare Cu(111)", "what_changes": "the precursor"}], "method": {"slab": "The slab was cut from the bulk crystal, with 4 atomic layers. The lowest 2 are held at the bulk's places. Its pattern was then repeated in a wider cell. For this record DFT relaxed all but the 54 held atoms of the slab's 108 (Cu₁₀₈), in a periodic cell of 13.08 by 13.08 Å at 120° (1.48 nm²) that is 30 Å high.", "dft": "Plane-wave PAW DFT, with a cutoff of 540 eV (around which the plane waves fade out), a 3×3 mesh of k-points shifted from Γ by 0.5 and 0.5 of a step, Gaussian smearing of 0.2 eV and a dipole correction. Each gas is one molecule in a box, at the same cutoff. Structures were converged on r²SCAN+rVV10's own forces, to 0.03 eV/Å unless a doubt says otherwise, by our optimiser, in which a learned potential only chooses the next point. Each energy is then a single point with a search for lower electronic states, magnetic ones included. The values in optB88-vdW, rev-vdW-DF2 and RPBE are such single points on r²SCAN+rVV10's structures, and not those methods' own minima or saddles. RPBE has no dispersion term, so can put a state that dispersion binds, as it does a large adsorbed molecule, far too high.", "search_for_poses": "Poses of the whole molecule were proposed by the learned potential PET-MAD-S 1.6.0 and another learned potential, from 240 starts and by brief heating. DFT relaxed 6 of the lowest. The bound state is the lowest that stayed whole, of those and of the reactions' own starts, and a lower one may exist.", "search_for_reactions": "The sorts of reaction were chosen by rule, from the molecule's groups and the face's sites. Each was searched with the potential PET-MAD (PET-MAD-S 1.6, learned from r²SCAN without spin), with D3(BJ) added, from many docked starts at a few sites of each kind and from the lowest poses, by climbing from half-made bonds and by driving them. DFT followed the likeliest paths of the likeliest sorts, going by their tops and by how firmly their products are held. A product is its own path's, where one was joined, and a lower one may lie at another site. A saddle has a negative curvature in DFT, and was followed down on both sides. No barrier was searched for between the gas, the bound state and a path's own start. A lower path, or another reaction altogether, may exist.", "warnings": "The optimiser's points go through the program's interface for dynamics, which can warn of a trajectory's energy whenever the search jumps to an unrelated structure. A real change of electronic state at a given structure shows against its single point, and is then listed as a doubt.", "states": "All of these are r²SCAN+rVV10's, unless a key names another method. An atom's number is its place in the cell, and a bonded neighbour is any atom within about 1.3 times the sum of the covalent radii, which at a saddle can be a mere contact. Energies count from the surface before the step, with any arriving gas far away. An imaginary wavenumber is from DFT's curvature along a direction that the optimiser's model gave, so its size is a lower limit. Atoms' moments are Hirshfeld's. Where a molecule has no bound empty level, its LUMO is a state of its box. A d band's centre is taken from 10 eV below the Fermi level to 5 eV above. The dipole is the whole cell's, and is positive where its positive end is on top. Positions are those of the molecule and the atoms that hold it, with the vacuum along +z."}, "known_errors": ["This method's transition states missed our check against measurements: r²SCAN+rVV10 put 18 of 19, mostly of small molecules on silicon and metals, lower against the gas than experiments do, and was off by 0.38 eV on average (76% of their mean size, or 3.7 decades in a rate at 250 °C), and rev-vdW-DF2 by 0.30 eV (59%). A second check judged r²SCAN+rVV10's mean errors by pass marks that we fixed beforehand. Its measurements are mostly of small molecules, and its desorptions mostly of weakly bound ones, near 200 K. The 55 free-energy barriers to desorption from metals were 22% off, mostly too high, which passes, but is no better than guessing one value for all (rev-vdW-DF2 was 30% off, mostly too low, and misses). Without Au and Ag r²SCAN+rVV10's error is 32%, which would miss. The 31 on bare oxides and graphite were 18% off, which passes (rev-vdW-DF2 was 29% off, and misses). The 20 prefactors of desorption were 1.5 decades off, mostly too high, which only just passes, but is no better than guessing one value for all. The 16 free-energy barriers to a first reaction on metals were 26% off, mostly too low, which misses (rev-vdW-DF2 was 26% off, mostly too low, and misses). The 14 free-energy barriers to a layer's decomposition on metals were 51% off, mostly too high, which misses, and is no better than guessing one value for all (rev-vdW-DF2 was 50% off, and misses). The worst was four times too high, in a perfect layer that left its fragments no free site, and 3 more layers gave no value. The 10 chances that a precursor reacts at a collision were 4.2 decades off, too high in 8, which misses, and is no better than guessing one value for all (rev-vdW-DF2 was 4.0 decades off, too high in 8, and misses). About half of those references are our estimates from the dose that saturates a face, whereas the calculation is for its best site. The 12 chances that H₂ or CH₄ reacts at a collision with a metal were 1.6 decades off, too high in 12, which passes (rev-vdW-DF2 was 1.0 decades off, too high in 10, and passes). The 43 full layers' densities were 27% off, which misses. On metals the outcome was right for 42 of 43 molecules that react on heating, and 18 of 27 that leave whole, which misses. Another 5 of its slowest cases hadn't ended. No rate was checked for a precursor of Mo, Ru or Hf, on a native oxide, or for any precursor on a layer.", "In r²SCAN+rVV10, 39 bound states moved by 0.02 eV on average (1% of the binding), and by 0.2 eV at most. The tops of 34 fastest reactions moved by 0.11 eV (11% of the barrier): four were lower by 0.1 to 0.5 eV, and three were higher, the worst by 0.8 and 1.2 eV. Once a slower reaction's top fell by 0.5 eV, which made it the fastest. Both searches share their potentials and their rules for sites, so they can miss the same path.", "Outside the rates, energies are electronic ones, extrapolated to no smearing, with no zero-point, thermal or entropy terms and no spin–orbit coupling. They hold for this slab and coverage, and the slab's size wasn't varied for this case.", "The face is one ideal slab, without steps, defects or impurities other than any that its description names, and it carries one such molecule in each cell.", "These are calculated steps on ideal slabs, and no forecast of whether or where a film grows, even where the methods agree. A rule that we built on such steps called 22 of 50 published cases of selective deposition rightly (44%), where always saying “no selectivity” gets 25."], "binding": {"value": {"quantity": "adsorption energy, which is negative where it binds. With its sign turned it's the barrier to desorption, if none lies in the way of adsorption", "eV": {"r²SCAN+rVV10": -2.19, "optB88-vdW": -1.62, "rev-vdW-DF2": -1.37, "RPBE": 0.83}, "agreement": "The slab's 3 methods with dispersion agree on the sign, and span 0.82 eV, or 37% of r²SCAN+rVV10's value. RPBE, without dispersion, has the opposite sign to r²SCAN+rVV10."}, "relaxed_poses_above_the_lowest_in_r²SCAN+rVV10_eV": "0.00, 0.02, 0.02, 0.02, 0.03, 0.03. These are the relaxations' own energies, before any search for a lower magnetic state.", "held_by": "4 bonds between its O and the face's Cu", "shortest_distances_Å": {"its O to the face's Cu": 1.98}, "its_most_stretched_bond": "Mo–O, by 14%", "states": {"the surface alone": {"bonded_neighbours_Å": {"Cu93": "9 Cu at 2.50 to 2.52", "Cu94": "9 Cu at 2.50 to 2.52"}, "bader_charges_e": {"Cu93": -0.03, "Cu94": -0.03}, "work_function_eV": 4.94, "d_band_centres_from_the_fermi_level_eV": {"Cu93": -2.64, "Cu94": -2.64}, "dipole_e_Å": 0.01}, "the free molecule": {"bonded_neighbours_Å": {"Mo109": "O110 1.69, O111 1.69, O118 2.01, O132 2.01, O128 2.22, O114 2.22", "O110": "Mo109 1.69"}, "bader_charges_e": {"Mo109": 2.76, "O110": -0.8}, "homo_lumo_gap_eV": {"r²SCAN+rVV10": 3.36}}, "the bound molecule": {"bonded_neighbours_Å": {"Cu93": "O110 1.99, 9 Cu at 2.47 to 2.66", "Cu94": "O110 1.98, 9 Cu at 2.43 to 2.72", "Mo109": "O111 1.73, O110 1.93, O132 2.01, O118 2.04, O114 2.07, O128 2.17", "O110": "Mo109 1.93, Cu94 1.98, Cu93 1.99, Cu89 2.01"}, "bader_charges_e": {"Cu93": 0.21, "Cu94": 0.2, "Mo109": 2.54, "O110": -1.12, "sum over the atoms from the gas": -0.75}, "moments_muB": {"cell": 0.94, "Cu93": 0.01, "Cu94": 0.0, "Mo109": 0.76, "O110": 0.06}, "work_function_eV": 3.52, "dipole_e_Å": 1.17}}, "vibrations": {"method": "r²SCAN+rVV10, harmonic, with imaginary wavenumbers written as negative", "moving_atoms": "C10H14MoO6", "zero_point_energy_less_the_reactants_eV": -0.03, "wavenumbers_per_cm": [3201, 3194, 3144, 3135, 3135, 3119, 3099, 3077, 3061, 3051, 3034, 2997, 2990, 2985, 1575, 1564, 1557, 1528, 1472, 1466, 1462, 1460, 1460, 1447, 1446, 1440, 1391, 1389, 1380, 1376, 1369, 1365, 1296, 1292, 1210, 1203, 1047, 1043, 1041, 1034, 1032, 1027, 1025, 1018, 963, 956, 953, 951, 829, 800, 797, 679, 671, 664, 648, 593, 587, 565, 555, 533, 455, 445, 422, 413, 370, 329, 306, 288, 271, 258, 251, 244, 227, 209, 195, 172, 172, 164, 155, 139, 134, 130, 107, 86, 82, 74, 63, 54, 45, 43, 26, 19, 12]}, "positions_Å": "Cu89 -5.90 5.09 12.11; Cu93 -5.86 2.45 12.19; Cu94 -3.53 3.74 12.12; Cu99 -3.60 6.35 12.27; Mo109 -4.66 4.73 15.04; O110 -5.05 3.80 13.40; O111 -3.86 6.07 14.28; C112 -5.15 6.01 19.18; C113 -5.54 5.76 17.76; O114 -4.60 5.30 17.02; C115 -6.84 6.03 17.32; C116 -7.29 5.88 16.01; C117 -8.69 6.24 15.64; O118 -6.57 5.44 15.04; H119 -4.33 6.73 19.21; H120 -4.78 5.08 19.62; H121 -5.98 6.39 19.78; H122 -7.54 6.41 18.05; H123 -9.17 5.38 15.17; H124 -9.27 6.58 16.49; H125 -8.66 7.02 14.87; C126 -6.42 0.77 15.84; C127 -5.34 1.79 15.70; O128 -5.67 3.01 15.87; C129 -4.02 1.39 15.40; C130 -2.94 2.27 15.38; C131 -1.54 1.77 15.43; O132 -3.07 3.55 15.38; H133 -7.11 0.89 14.99; H134 -6.04 -0.25 15.84; H135 -7.00 0.97 16.74; H136 -3.81 0.33 15.35; H137 -1.15 1.94 16.44; H138 -1.47 0.71 15.19; H139 -0.91 2.34 14.74"}, "reactions": [{"sort": "scission of one of its C–H bonds", "equation": "MoO₂(acac)₂ → C₁₀H₁₃MoO₆* + H*, by C–H scission", "outcome": "DFT joined no sound path from the reactants to the product. Nor did it find a saddle near the proposed top.", "doubts": ["Some of these results are doubtful; see the notes after them."], "values": [{"quantity": "barrier, from the bound molecule to the constrained top", "eV": {"r²SCAN+rVV10": 0.91, "optB88-vdW": 1.06, "rev-vdW-DF2": 0.93, "RPBE": 1.51}, "agreement": "The slab's 3 methods with dispersion span 0.15 eV, or 16% of r²SCAN+rVV10's value."}, {"quantity": "energy of the constrained top, from the reactants apart", "eV": {"r²SCAN+rVV10": -1.29, "optB88-vdW": -0.55, "rev-vdW-DF2": -0.44, "RPBE": 2.34}, "agreement": "The slab's 3 methods with dispersion agree on the sign, and span 0.85 eV, or 66% of r²SCAN+rVV10's value. RPBE, without dispersion, has the opposite sign to r²SCAN+rVV10."}, {"quantity": "reaction energy with all the products on the surface, from the reactants apart", "eV": {"r²SCAN+rVV10": -2.18, "optB88-vdW": -1.27, "rev-vdW-DF2": -1.12, "RPBE": 1.69}, "agreement": "The slab's 3 methods with dispersion agree on the sign, and span 1.06 eV, or 49% of r²SCAN+rVV10's value. RPBE, without dispersion, has the opposite sign to r²SCAN+rVV10."}], "states": [{"state": "the constrained top", "lengths_Å": {"C126–H133": 1.61, "H133–Cu87": 1.94, "C126–Cu84": 2.38}, "bonded_neighbours_Å": {"Cu84": "H133 1.67, C126 2.38, 9 Cu at 2.50 to 2.61", "Cu87": "9 Cu at 2.47 to 2.56", "C126": "H134 1.08, H135 1.09, C127 1.42, Cu84 2.38", "H133": "Cu84 1.67"}, "bader_charges_e": {"Cu84": 0.13, "Cu87": 0.03, "C126": -0.13, "H133": -0.11}, "moments_muB": {"cell": 0.6, "Cu84": 0.0, "Cu87": 0.0, "C126": 0.0, "H133": 0.0}, "work_function_eV": 3.87, "dipole_e_Å": 0.89}, {"state": "the surface after the step", "is": "a minimum", "energy_eV": -2.18, "lengths_Å": {"C126–H133": 3.72, "H133–Cu87": 1.72, "C126–Cu84": 3.11}, "bonded_neighbours_Å": {"Cu84": "H133 1.73, 9 Cu at 2.49 to 2.57", "Cu87": "H133 1.72, 9 Cu at 2.49 to 2.56", "C126": "H134 1.09, H135 1.09, C127 1.41, Cu82 2.10", "H133": "Cu87 1.72, Cu86 1.73, Cu84 1.73"}, "bader_charges_e": {"Cu84": 0.12, "Cu87": 0.08, "C126": -0.18, "H133": -0.31, "sum over the atoms from the gas": -1.38}, "moments_muB": {"cell": 0.8, "Cu84": 0.0, "Cu87": 0.0, "C126": 0.0, "H133": 0.0}, "work_function_eV": 3.96, "dipole_e_Å": 0.82, "other_bonds_since_the_reactants": "Cu82–C126, Cu83–O128, Cu84–H133, Cu86–H133, Cu94–C129, Cu98–O110, Cu102–O110 and Cu103–O110 formed"}], "positions_Å": {"the constrained top": "Cu83 -1.52 2.57 12.26; Cu84 0.74 3.81 12.22; Cu86 0.78 1.20 12.17; Cu87 2.96 2.53 12.11; Cu90 0.81 -1.31 12.16; Cu103 -1.51 0.03 12.11; Cu106 -1.48 -2.57 12.21; Mo109 -0.52 -0.55 15.28; O110 -0.69 -1.18 13.52; O111 -1.19 -1.75 16.23; C112 1.37 2.09 18.22; C113 1.29 0.99 17.21; O114 0.11 0.69 16.84; C115 2.44 0.35 16.76; C116 2.45 -0.72 15.87; C117 3.72 -1.43 15.55; O118 1.41 -1.17 15.26; H119 0.78 1.83 19.09; H120 0.93 2.99 17.79; H121 2.40 2.30 18.52; H122 3.39 0.66 17.18; H123 4.03 -1.13 14.53; H124 4.53 -1.19 16.24; H125 3.56 -2.50 15.50; C126 1.12 3.50 14.55; C127 0.11 2.50 14.43; O128 0.48 1.24 14.24; C129 -1.28 2.83 14.53; C130 -2.27 1.93 14.93; C131 -3.64 2.40 15.32; O132 -2.05 0.67 15.14; H133 2.04 3.79 13.27; H134 0.81 4.49 14.87; H135 2.05 3.14 14.97; H136 -1.53 3.88 14.64; H137 -3.83 3.42 14.98; H138 -4.40 1.74 14.90; H139 -3.73 2.35 16.41", "the surface after the step": "Cu82 -1.41 5.08 12.25; Cu83 -1.43 2.46 12.15; Cu84 0.78 3.78 12.15; Cu86 0.78 1.24 12.15; Cu87 2.92 2.52 12.18; Cu94 -3.73 3.82 12.24; Cu98 -3.71 1.28 12.12; Cu102 -3.66 -1.31 12.22; Cu103 -1.36 -0.05 12.16; Mo109 -2.64 0.72 15.27; O110 -2.86 0.08 13.47; O111 -3.27 -0.48 16.25; C112 -0.73 3.46 18.08; C113 -0.84 2.31 17.13; O114 -2.03 2.02 16.78; C115 0.31 1.65 16.69; C116 0.33 0.56 15.81; C117 1.60 -0.16 15.54; O118 -0.70 0.11 15.18; H119 -1.11 4.36 17.59; H120 0.29 3.63 18.41; H121 -1.37 3.27 18.95; H122 1.26 1.96 17.11; H123 1.88 0.01 14.49; H124 2.41 0.16 16.18; H125 1.44 -1.24 15.64; C126 -1.18 4.83 14.32; C127 -2.13 3.78 14.35; O128 -1.74 2.53 14.19; C129 -3.54 4.07 14.50; C130 -4.49 3.14 14.95; C131 -5.86 3.59 15.34; O132 -4.27 1.88 15.12; H133 1.47 2.51 13.11; H134 -1.48 5.79 14.72; H135 -0.15 4.53 14.54; H136 -3.81 5.11 14.62; H137 -6.61 2.92 14.93; H138 -5.94 3.55 16.43; H139 -6.07 4.61 15.01"}, "notes_on_the_results": {"doubts": ["Its top is no saddle, but a structure on the way that stands in for one, so it's rough."]}}, {"sort": "scission of its Mo–acac bond", "equation": "MoO₂(acac)₂ → MoO₂(acac)* + acac*", "reacting_bonds": {"where_the_path's_search_began": "over one Cu atom", "bonds_to_break": ["Mo109–O114", "Mo109–O118"], "pairs_that_the_search_drew_together": ["Mo109–Cu82", "O114–Cu82"]}, "outcome": "One saddle was found on the path. The product has a lower form, which a learned potential found and DFT relaxed, and the way to it wasn't calculated. The reaction energy is that form's.", "doubts": ["Some of these results are doubtful; see the notes after them."], "values": [{"quantity": "barrier, from the bound molecule to the highest saddle", "eV": {"r²SCAN+rVV10": 1.37, "optB88-vdW": 1.49, "rev-vdW-DF2": 1.49, "RPBE": 1.88}, "agreement": "The slab's 3 methods with dispersion span 0.12 eV, or 9% of r²SCAN+rVV10's value."}, {"quantity": "energy of the highest saddle, from the reactants apart", "eV": {"r²SCAN+rVV10": -0.82, "optB88-vdW": -0.12, "rev-vdW-DF2": 0.12, "RPBE": 2.71}, "agreement": "The slab's 3 methods with dispersion disagree on the sign, and span 0.94 eV, or 115% of r²SCAN+rVV10's value. RPBE, without dispersion, has the opposite sign to r²SCAN+rVV10."}, {"quantity": "reaction energy with all the products on the surface, from the reactants apart", "eV": {"r²SCAN+rVV10": -1.71, "optB88-vdW": -1.01, "rev-vdW-DF2": -0.8, "RPBE": 1.93}, "agreement": "The slab's 3 methods with dispersion agree on the sign, and span 0.91 eV, or 53% of r²SCAN+rVV10's value. RPBE, without dispersion, has the opposite sign to r²SCAN+rVV10."}], "states": [{"state": "the saddle", "is": "a saddle", "energy_eV": -0.82, "lengths_Å": {"Mo109–O114": 5.53, "Mo109–O118": 3.38, "Mo109–Cu82": 4.34, "O114–Cu82": 3.33}, "imaginary_wavenumber_per_cm": 39, "bonded_neighbours_Å": {"Cu82": "O118 2.01, 9 Cu at 2.49 to 2.62", "Mo109": "O110 1.69, O111 1.86, O128 1.97, O132 2.00", "O114": "C113 1.26, Cu83 2.01", "O118": "C116 1.26, Cu82 2.01"}, "bader_charges_e": {"Cu82": 0.21, "Mo109": 2.3, "O114": -1.22, "O118": -1.21, "sum over the atoms from the gas": -1.03}, "moments_muB": {"cell": 1.37, "Cu82": 0.0, "Mo109": 1.02, "O114": 0.0, "O118": 0.01}, "work_function_eV": 4.0, "dipole_e_Å": 0.78, "other_bonds_since_the_reactants": "Cu83–O114, Cu84–C115, Cu95–O111, Cu99–O111 and Cu100–O111 formed"}, {"state": "the settled product", "bonded_neighbours_Å": {"Cu82": "O118 2.08, 9 Cu at 2.46 to 2.65", "Mo109": "O111 1.75, O110 1.76, O128 2.11, O132 2.12, Cu108 2.45, Cu90 2.68, Cu95 2.74", "O114": "C113 1.29, Cu103 2.10, Cu83 2.15, Cu98 2.18", "O118": "C116 1.29, Cu82 2.08, Cu94 2.15"}, "bader_charges_e": {"Cu82": 0.16, "Mo109": 2.05, "O114": -1.24, "O118": -1.25}, "work_function_eV": 3.77, "dipole_e_Å": 0.97}], "notes_on_the_results": {"doubts": ["At the path's start Mo109–O114 parted already. No saddle was located for that, and one may lie higher.", "In the saddle the molecule comes within 2.7 Å of its periodic image, so the values are those of a crowded layer.", "At the saddle none of the step's own bonds is clearly forming or breaking: each is either well beyond a bond's length or little changed by the unstable mode, in which O110 moves most. So it's either a very loose saddle or that of another motion on the way, such as a group's turning. Values that rest on it are this path's, and a better path may lie lower."]}}, {"sort": "scission of its Mo–O bond", "equation": "MoO₂(acac)₂ → MoO(acac)₂* + O*", "reacting_bonds": {"where_the_path's_search_began": "with the molecule's Mo brought to a Cu atom bonded to nine Cu, and its O to a Cu atom bonded to nine Cu", "bonds_to_break": ["Mo109–O111"], "pairs_that_the_search_drew_together": ["Mo109–Cu82", "O111–Cu83"]}, "outcome": "One saddle was found on the path.", "doubts": ["Some of these results are doubtful; see the notes after them."], "values": [{"quantity": "barrier, from the bound molecule to the highest saddle", "eV": {"r²SCAN+rVV10": 1.47, "optB88-vdW": 1.58, "rev-vdW-DF2": 1.51, "RPBE": 2.05}, "agreement": "The slab's 3 methods with dispersion span 0.11 eV, or 7% of r²SCAN+rVV10's value."}, {"quantity": "energy of the highest saddle, from the reactants apart", "eV": {"r²SCAN+rVV10": -0.72, "optB88-vdW": -0.03, "rev-vdW-DF2": 0.14, "RPBE": 2.88}, "agreement": "The slab's 3 methods with dispersion disagree on the sign, and span 0.86 eV, or 119% of r²SCAN+rVV10's value. RPBE, without dispersion, has the opposite sign to r²SCAN+rVV10."}, {"quantity": "reaction energy with all the products on the surface, from the reactants apart", "eV": {"r²SCAN+rVV10": -1.21, "optB88-vdW": -0.59, "rev-vdW-DF2": -0.39, "RPBE": 2.26}, "agreement": "The slab's 3 methods with dispersion agree on the sign, and span 0.82 eV, or 68% of r²SCAN+rVV10's value. RPBE, without dispersion, has the opposite sign to r²SCAN+rVV10."}], "states": [{"state": "the saddle", "is": "a saddle", "energy_eV": -0.72, "lengths_Å": {"Mo109–O111": 2.85, "Mo109–Cu82": 2.62, "O111–Cu83": 1.87}, "imaginary_wavenumber_per_cm": 49, "bonded_neighbours_Å": {"Cu82": "O111 1.89, 9 Cu at 2.44 to 2.73, Mo109 2.62", "Cu83": "O111 1.87, 9 Cu at 2.44 to 2.73", "Mo109": "O110 1.72, O132 2.08, O118 2.09, O128 2.12, O114 2.13, Cu82 2.62, Cu99 2.73, Cu100 3.15", "O111": "Cu83 1.87, Cu82 1.89, Cu84 1.90"}, "bader_charges_e": {"Cu82": 0.1, "Cu83": 0.25, "Mo109": 2.11, "O111": -1.03, "sum over the atoms from the gas": -1.03}, "moments_muB": {"cell": 0.26, "Cu82": 0.0, "Cu83": 0.0, "Mo109": 0.24, "O111": 0.0}, "work_function_eV": 3.55, "dipole_e_Å": 1.15, "other_bonds_since_the_reactants": "Cu84–O111, Cu99–Mo109, Cu99–O110 and Cu100–Mo109 formed"}, {"state": "the path's end", "is": "a minimum", "energy_eV": -1.21, "lengths_Å": {"Mo109–O111": 5.04, "Mo109–Cu82": 4.15, "O111–Cu83": 1.88}, "bonded_neighbours_Å": {"Cu82": "O111 1.88, 9 Cu at 2.47 to 2.64", "Cu83": "O111 1.88, 9 Cu at 2.47 to 2.66", "Mo109": "O110 1.73, O118 1.97, O128 2.08, O114 2.13, O132 2.14, Cu100 2.65, Cu95 2.74, Cu96 2.97", "O111": "Cu83 1.88, Cu82 1.88, Cu84 1.89"}, "bader_charges_e": {"Cu82": 0.27, "Cu83": 0.25, "Mo109": 2.09, "O111": -1.03, "sum over the atoms from the gas": -1.21}, "work_function_eV": 3.69, "dipole_e_Å": 1.03, "other_bonds_since_the_reactants": "Cu82–O111, Cu84–O111, Cu95–Mo109, Cu95–O110, Cu96–Mo109 and Cu100–Mo109 formed"}], "notes_on_the_results": {"doubts": ["A lower electronic state turned up at the path's start, and was relaxed there. The path itself was followed in a higher one."]}}], "rates": {"about": "Rates are by transition-state theory, from each named method's energies on r²SCAN+rVV10's structures, with a value for each temperature. The spread is the range of the methods' logarithms. rev-vdW-DF2 and optB88-vdW are close kin, so their agreement shows little. Gases are ideal, with their translation, rigid rotation, symmetry number and spin. Calculated vibrations are r²SCAN+rVV10's harmonic ones, of the whole molecule and of the surface's light atoms that it engages. A small imaginary one counts as real, and any under 50 cm⁻¹ is raised to that. Estimated vibrations come from a rule of ours, which turns a gas's rigid motions into soft vibrations and is fitted to calculated ones, so their prefactors are only typical ones. On 919 calculated states, most of them outside that fit, it misses the free energy's thermal part by 12% on average (about 13-fold in a rate at 280 °C), and by far more with bulky ligands, so it's shifted to match a like calculated state where there is one. Every site is taken to cover 0.2 nm², to match the calculated one, to ignore its neighbours and to trap each molecule that strikes it while it's empty. Desorption follows from that by detailed balance. “At once” marks a constant over kT/h, about 10¹³ s⁻¹, where this theory fails and no spread is given. A reaction's rate is how fast an unreacted site is converted for good, if that were its only reaction. A product can fall back until its by-product leaves, or until a further step uses it up, which is assumed to take a second. Only the time that a site spends unreacted is counted, so a rate can exceed that step's. An H atom that splits off an arriving molecule on a metal is assumed not to return. The rate includes the wait for a molecule, so it can't exceed the collisions, and methods that all reach that limit may still differ on the barrier. Tunnelling, other conformers and a weakly bound molecule's free gliding are left out, so the spread isn't the whole error. These are single steps on an ideal face, and not rates of growth.", "celsius": [150, 250, 350, 450], "gas_pressure_Pa": 10, "log10_collisions_with_a_site_per_second": [4.2, 4.1, 4.1, 4.0], "the_whole_molecule": {"vibrations": "calculated", "entropy_of_adsorption_J_per_mol_K_at_250_C_and_1_bar": -216, "desorption": {"log10_prefactor_per_second_at_250_C": 19.2, "arrhenius_activation_energy_eV_at_250_C": {"r²SCAN+rVV10": 2.14, "rev-vdW-DF2": 1.31, "optB88-vdW": 1.56}, "log10_rate_constant_per_second": {"r²SCAN+rVV10": [-6.3, -1.4, 1.9, 4.2], "rev-vdW-DF2": [3.5, 6.5, 8.5, 10.0], "optB88-vdW": [0.6, 4.2, 6.6, 8.3], "spread": [9.8, 7.9, 6.6, 5.8]}}, "log10_share_of_sites_taken_if_it_did_not_react": {"r²SCAN+rVV10": [0.0, 0.0, 0.0, -0.4], "rev-vdW-DF2": [-0.1, -2.4, -4.5, -5.9], "optB88-vdW": [0.0, -0.3, -2.5, -4.2], "spread": [0.1, 2.4, 4.5, 5.5]}}, "reactions": [{"equation": "MoO₂(acac)₂ → C₁₀H₁₃MoO₆* + H*, by C–H scission", "note": "A constrained structure stands in for its transition state, so its rate is rough. By r²SCAN+rVV10 at 150 °C its H could return within a second, so its rate holds only if that H is carried off.", "vibrations": "calculated and estimated", "over_its_transition_state_from_the_bound_molecule": {"log10_prefactor_per_second_at_250_C": 11.5, "arrhenius_activation_energy_eV_at_250_C": {"r²SCAN+rVV10": 0.78, "rev-vdW-DF2": 0.8, "optB88-vdW": 0.93}, "log10_rate_constant_per_second": {"r²SCAN+rVV10": [2.2, 4.0, 5.2, 6.1], "rev-vdW-DF2": [1.9, 3.7, 5.0, 5.9], "optB88-vdW": [0.4, 2.5, 3.9, 5.0], "spread": [1.8, 1.5, 1.3, 1.1]}}, "log10_reverse_rate_constant_per_second": {"r²SCAN+rVV10": [2.0, 4.1, 5.6, 6.6], "rev-vdW-DF2": [4.5, 6.2, 7.3, 8.1], "optB88-vdW": [4.2, 5.9, 7.0, 7.9], "spread": [2.5, 2.1, 1.7, 1.5]}, "log10_chance_that_a_colliding_molecule_reacts_before_it_leaves": {"r²SCAN+rVV10": [0.0, 0.0, 0.0, 0.0], "rev-vdW-DF2": [-1.6, -2.8, -3.6, -4.1], "optB88-vdW": [-0.4, -1.7, -2.6, -3.3], "spread": [1.6, 2.8, 3.6, 4.1]}, "log10_rate_per_site_per_second_if_it_were_the_only_reaction": {"r²SCAN+rVV10": [2.2, 3.7, 4.0, 4.0], "rev-vdW-DF2": [1.8, 1.3, 0.5, 0.0], "optB88-vdW": [0.4, 2.1, 1.4, 0.8], "spread": [1.8, 2.4, 3.5, 4.0]}}, {"equation": "MoO₂(acac)₂ → MoO₂(acac)* + acac*", "note": "By r²SCAN+rVV10 at 150 °C its product mostly falls back, so its rate rests on the assumed further step, and would be higher if that is quicker, as when its parts move apart on the metal or one of them desorbs.", "vibrations": "calculated and estimated", "over_its_transition_state_from_the_bound_molecule": {"log10_prefactor_per_second_at_250_C": 11.5, "log10_rate_constant_per_second": {"r²SCAN+rVV10": [-4.0, -1.0, 1.0, 2.5], "rev-vdW-DF2": [-5.4, -2.2, 0.0, 1.6], "optB88-vdW": [-5.4, -2.2, 0.0, 1.6], "spread": [1.4, 1.2, 1.0, 0.9]}}, "log10_rate_per_site_per_second_if_it_were_the_only_reaction": {"r²SCAN+rVV10": [-6.0, -5.2, -4.6, -4.6], "rev-vdW-DF2": [-7.1, -8.4, -9.8, -10.7], "optB88-vdW": [-7.4, -6.7, -8.1, -9.2], "spread": [1.4, 3.2, 5.2, 6.1]}}, {"equation": "MoO₂(acac)₂ → MoO(acac)₂* + O*", "note": "By r²SCAN+rVV10 at 150 °C its product mostly falls back, so its rate rests on the assumed further step, and would be higher if that is quicker, as when its parts move apart on the metal or one of them desorbs.", "vibrations": "calculated and estimated", "over_its_transition_state_from_the_bound_molecule": {"log10_prefactor_per_second_at_250_C": 11.5, "log10_rate_constant_per_second": {"r²SCAN+rVV10": [-5.2, -2.0, 0.2, 1.7], "rev-vdW-DF2": [-5.6, -2.3, -0.1, 1.5], "optB88-vdW": [-6.5, -3.1, -0.7, 1.0], "spread": [1.3, 1.1, 0.9, 0.7]}}, "log10_rate_per_site_per_second_if_it_were_the_only_reaction": {"r²SCAN+rVV10": [-11.9, -9.9, -8.6, -8.0], "rev-vdW-DF2": [-12.0, -12.4, -13.1, -13.6], "optB88-vdW": [-12.4, -10.7, -11.5, -12.2], "spread": [0.5, 2.5, 4.5, 5.6]}}]}, "run_times": ["placing of the adsorbate's starts, by geometry alone: 6 s on 4 vCPUs (Intel Xeon).", "relaxations with a learned potential, and not DFT, 2 runs (139 atoms): 3 to 58 s each on one shared H100.", "anneals by molecular dynamics, and relaxations with a learned potential, and not DFT, 5 runs (139 atoms): 30 to 64 s each on one shared H100.", "search for poses with the learned potential PET-MAD-S 1.6.0 and D3 (139 atoms): 2,208 s on 16 vCPUs (AMD EPYC).", "r²SCAN+rVV10 relaxation, with the learned potential PET-MAD choosing the steps, 13 runs (108 to 139 atoms): 88 to 2,868 s each on 32 vCPUs (AMD EPYC, Intel Xeon).", "r²SCAN+rVV10 single point, with a search for lower electronic states, 14 runs (108 to 139 atoms): 611 to 5,373 s each on 32 vCPUs (AMD EPYC, Intel Xeon).", "r²SCAN+rVV10 relaxation of a molecule in the DFT code, with the learned potential PET-MAD choosing the steps (31 atoms): 45 s on 16 vCPUs (AMD EPYC).", "r²SCAN+rVV10 single point of a molecule in the DFT code, with a search for lower electronic states (31 atoms): 78 s on 16 vCPUs (AMD EPYC).", "r²SCAN+rVV10 relaxation, with the learned potential PET-MAD choosing the steps, 5 runs (139 atoms): 1,285 to 13,503 s each on 60 vCPUs (AMD EPYC, Intel Xeon).", "r²SCAN+rVV10 single point, with a search for lower electronic states, 8 runs (139 atoms): 753 to 1,583 s each on 60 vCPUs (AMD EPYC, Intel Xeon).", "search for the step's paths with the learned potential PET-MAD and D3(BJ), 3 runs (139 atoms): 2,293 to 5,441 s each on 32 vCPUs (AMD EPYC).", "r²SCAN+rVV10 search for saddles and their ends in the DFT code, with the learned potential PET-MAD choosing the steps, 6 runs (139 atoms): 13,075 to 54,053 s each on 32 vCPUs (AMD EPYC, Intel Xeon).", "search for the lowest product with the learned potential PET-MAD and D3(BJ), 2 runs (139 atoms): 881 to 1,370 s each on 16 vCPUs (AMD EPYC).", "r²SCAN+rVV10 search near a path's top in the DFT code, with the learned potential PET-MAD choosing the steps, 2 runs (139 atoms): 2,827 to 3,622 s each on 32 vCPUs (Intel Xeon).", "rev-vdW-DF2 single point, with a search for lower electronic states, 4 runs (139 atoms): 491 to 1,010 s each on 60 vCPUs (AMD EPYC, Intel Xeon).", "optB88-vdW single point, with a search for lower electronic states, 4 runs (139 atoms): 801 to 1,552 s each on 60 vCPUs (AMD EPYC, Intel Xeon).", "RPBE single point, with a search for lower electronic states, 4 runs (139 atoms): 563 to 1,025 s each on 60 vCPUs (AMD EPYC, Intel Xeon).", "rev-vdW-DF2 single point of a molecule in the DFT code, with a search for lower electronic states (31 atoms): 27 s on 16 vCPUs (AMD EPYC).", "optB88-vdW single point of a molecule in the DFT code, with a search for lower electronic states (31 atoms): 25 s on 16 vCPUs (AMD EPYC).", "RPBE single point of a molecule in the DFT code, with a search for lower electronic states (31 atoms): 47 s on 16 vCPUs (Intel Xeon).", "rev-vdW-DF2 single point, with a search for lower electronic states, 3 runs (108 to 139 atoms): 302 to 662 s each on 32 vCPUs (AMD EPYC).", "optB88-vdW single point, with a search for lower electronic states, 3 runs (108 to 139 atoms): 625 to 643 s each on 32 vCPUs (AMD EPYC, Intel Xeon).", "RPBE single point, with a search for lower electronic states, 3 runs (108 to 139 atoms): 303 to 916 s each on 32 vCPUs (AMD EPYC, Intel Xeon).", "r²SCAN+rVV10 search for saddles and their ends in the DFT code, with the learned potential PET-MAD choosing the steps, 3 runs (139 atoms): 13,193 to 24,025 s each on 60 vCPUs (AMD EPYC, Intel Xeon).", "a run of the DFT code that needed more memory (139 atoms): 933 s on 60 vCPUs (AMD EPYC).", "rev-vdW-DF2 single points on 3 structures in the DFT code, with a search for lower electronic states, 2 runs (139 atoms): 1,734 to 1,908 s each on 60 vCPUs (AMD EPYC).", "optB88-vdW single points on 3 structures in the DFT code, with a search for lower electronic states, 2 runs (139 atoms): 2,110 to 4,297 s each on 60 vCPUs (Intel Xeon).", "RPBE single points on 3 structures in the DFT code, with a search for lower electronic states, 2 runs (139 atoms): 1,832 to 2,130 s each on 60 vCPUs (AMD EPYC, Intel Xeon).", "r²SCAN+rVV10 force constants by finite differences in the DFT code, 14 runs (139 atoms): 3,378 to 5,292 s each on 60 vCPUs (AMD EPYC).", "r²SCAN+rVV10 force constants by finite differences in the DFT code (31 atoms): 1,610 s on 16 vCPUs (AMD EPYC)."]}